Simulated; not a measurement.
{"formula": "BiCo2F9", "space_group": "C2", "property": "refractive index and optical absorption", "method": {"name": "r²SCAN+U by independent particles, moved to HSE06's gap, without excitons, local fields, phonons or spin–orbit coupling", "program": "dft", "known_error": "We have no test on magnets, and in our tests on 54 other crystals with direct gaps over 1.2 eV, it missed the refractive index measured below the gap by 3% on average."}, "notes": ["In a magnet one shift for all transitions is crude, and those within an ion's own shell, which colour many such crystals, are missing. If p, d or f levels of Bi form a band edge, spin–orbit coupling mixes them, which can brighten a weak or forbidden transition, though not one that parity forbids.", "The onsets share the error of HSE06's gap. In our tests on 44 magnetic insulators of 3d metals, HSE06 missed the measured gap, mostly an edge of absorption, by 0.7 eV on average, and was usually too wide.", "Coordinates of k are in the reciprocal axes of the conventional cell.", "The remaining notes are on the crystal's structure and ground state.", "In our tests on five chlorides and bromides, the gap in r²SCAN with a U was up to 1.5 eV too narrow. We have tested no fluoride, whose gap may be several eV too narrow.", "r²SCAN+U can choose the wrong magnetic order, or give one to a crystal that really has none.", "With a U, an order of the d orbitals can distort a crystal far more than it really does."], "caution": "The crystal's structure or ground state is in some doubt; see the notes after the results.", "structure": {"cell": {"a": 8.575, "b": 5.222, "c": 7.346, "beta": 90.66}, "sites": [["Bi", "2a", 0, 0, 0], ["Co", "4c", 0.1688, 0.4986, 0.3539], ["F", "2b", 0, 0.6259, 0.5], ["F", "4c", 0.0213, 0.3375, 0.2079], ["F", "4c", 0.1612, 0.7841, 0.1806], ["F", "4c", 0.1749, 0.8499, 0.8032], ["F", "4c", 0.1907, 0.1859, 0.5063]], "relaxed_in": "r²SCAN+U (U = 2.3 eV on Co)", "starting_structure": "a calculated one, made by putting other elements into a structure from the Materials Project or the Crystallography Open Database and relaxing it with the learned potential PET-OMat"}, "values": {"refractive_index_at_long_wavelengths": 1.71, "electronic_permittivity": 2.94, "refractive_index_at_589_nm": 1.77, "refractive_index_at_589_nm_by_polarisation": {"at 31° from a": 1.72, "along b": 1.75, "at 32° from c": 1.83}, "birefringence_at_long_wavelengths": 0.088, "birefringence_at_589_nm": 0.11, "abbe_number": 16, "onset_of_direct_absorption_at_1_per_μm_eV": 3.35, "onset_above_band_gap_eV": 0.03, "onset_of_direct_absorption_at_10_per_μm_eV": 3.47, "direct_absorption_at_589_nm_per_μm": 0, "efficiency_of_an_ideal_solar_cell_0.5_μm_thick_by_direct_absorption_percent": 1.8}, "ground_state": {"method": "r²SCAN+U", "program": "dft", "energy_above_hull_meV_per_atom": 44, "magnetic_order": "antiferromagnetic"}, "notes_on_the_results": {"notes": ["Every transition is moved up by 1.32 eV, which makes the least direct gap 3.33 eV, as in HSE06. That is also its band gap, to within 0.02 eV.", "The transition across r²SCAN+U's least direct gap, at the zone-boundary point k = (0.5, 0.5, 0), is weak: its Kane energy 2|p|²/m is 0.02 eV, as a mean over polarisations. No transition at that point up to 3.0 eV higher has a mean Kane energy of 1 eV.", "The polarisations' onsets lie close together: their spread, from where one reaches 1 per μm to where all do, is 0.07 eV.", "Up to 10 eV, the mean ε₂, smoothed, has 5 peaks, of which the lowest in energy and the most prominent are 1.0 at 3.6 eV, 2.1 at 4.3 eV, 2.5 at 5.4 eV and 3.0 at 9.3 eV.", "The remaining notes are on the crystal's structure and ground state.", "The crystal's relaxation began in space group P321 with 12 atoms in the primitive cell, and didn't keep that symmetry."]}, "run_times": {"this_property": ["HSE06 single point with band energies (12 atoms, 48 k-points, bands at 3 k-points, spin-polarised): 90 s on 16 vCPUs (AMD EPYC).", "r²SCAN+U single point with independent-particle optics, 2 runs (12 atoms, 240 k-points, spin-polarised): 1.8 min (1 k-point for the optics, 28 empty bands) and 10 min (46 empty bands) on 16 vCPUs (AMD EPYC).", "Together these used 3.5 vCPU-hours."]}}